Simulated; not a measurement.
{"formula": "Fe4O3F5", "space_group": "Cmcm", "property": "effective masses", "method": {"name": "r²SCAN+U without spin–orbit coupling or phonons, as the bare bands' conductivity masses, averaged over each edge's carriers at 300 K", "program": "The DFT code and BoltzTraP2 26.3.1"}, "notes": ["A carrier's mass is the harmonic mean over directions.", "The distance to the next band is the least at one k-point, among the states within 0.1 eV of the edge.", "A density-of-states mass is that of one band with both spins which would hold as many carriers.", "The moments are held in their order, which a real crystal may have lost at 300 K. Another order, even of nearly the same energy, can halve or double a heavy mass.", "Values are capped at 50 mₑ. A heavier mass is only rough, and the interpolation's noise can make it far too light.", "These masses can depend strongly on the U, and with the same U two codes differed by a quarter in one of our tests. Real carriers in such a crystal may hop as small polarons, which are left out.", "Coordinates of k are in the reciprocal axes of the conventional cell.", "The remaining notes are on the crystal's structure and ground state.", "In our tests on five chlorides and bromides, the gap in r²SCAN with a U was up to 1.5 eV too narrow. We have tested no fluoride, whose gap may be several eV too narrow.", "r²SCAN+U can choose the wrong magnetic order, or give one to a crystal that really has none."], "caution": "Some of these results are doubtful; see the notes after them.", "structure": {"cell": {"a": 6.929, "b": 6.402, "c": 12.182}, "sites": [["Fe", "4a", 0, 0, 0], ["Fe", "4c", 0, 0.0298, 0.25], ["Fe", "8f", 0, 0.4894, 0.1183], ["O", "4c", 0, 0.3257, 0.25], ["O", "8f", 0, 0.296, 0.5026], ["F", "4c", 0, 0.7162, 0.25], ["F", "16h", 0.2037, 0.005, 0.1201]], "relaxed_in": "r²SCAN+U (U = 2.5 eV on Fe)", "starting_structure": "a calculated one from the Materials Project"}, "values": {"electron_mass_mₑ": 21, "electron_masses_by_direction_mₑ": {"along c": 8.5, "along a": 43, "along b": "over 50"}, "electron_density_of_states_mass_mₑ": 15, "effective_density_of_conduction_states_at_300_K_per_cm3": 1.4e+21, "conduction_bottom_at": "zone-boundary point k = (0.5, 0.5, 0)", "distance_to_the_next_conduction_band_of_its_spin_eV": 0.0, "distance_to_the_conduction_bottom_of_the_other_spin_eV": 0.12, "hole_mass_mₑ": 13, "hole_masses_by_direction_mₑ": {"along c": 5.3, "along a": 23, "along b": "over 50"}, "hole_density_of_states_mass_mₑ": 9.5, "effective_density_of_valence_states_at_300_K_per_cm3": 7.4e+20, "valence_top_at": "zone-boundary point k = (1, 0, 0)", "distance_to_the_next_valence_band_of_its_spin_eV": 0.0, "distance_to_the_valence_top_of_the_other_spin_eV": 1.04}, "ground_state": {"method": "r²SCAN+U", "program": "dft", "energy_above_hull_meV_per_atom": 38, "magnetic_order": "ferrimagnetic"}, "notes_on_the_results": {"notes": ["Electrons, whose edge lies at the zone-boundary point k = (0.5, 0.5, 0): 8.52 mₑ along c, 43.2 along a and 1600 along b, with a harmonic mean of 21.2. Their density-of-states mass, that of one band with both spins which would hold as many carriers as all their valleys do, is 14.7 mₑ. At the edge's own wavevector, the next band of its spin lies 0.09 eV higher. Among the states within 0.1 eV of the edge, that vertical distance falls to zero. The other spin's edge lies about 0.12 eV higher.", "Holes, whose edge lies at the zone-boundary point k = (1, 0, 0): 5.32 mₑ along c, 23.1 along a and 260 along b, with a harmonic mean of 12.7. Their density-of-states mass, that of one band with both spins which would hold as many carriers as all their valleys do, is 9.54 mₑ. At the edge's own wavevector, the next band of its spin lies 0.10 eV lower. Among the states within 0.1 eV of the edge, that vertical distance falls to zero. The other spin's edge lies about 1.04 eV lower."], "on_the_method": {"known_error": "We have no test on magnets or on bands as narrow as its electrons' and holes', whose masses depend strongly on the functional and the U, and whose real carriers often hop as small polarons."}}, "run_times": {"this_property": ["r²SCAN+U single point with band energies, 6 runs (24 atoms, 144 k-points, spin-polarised): from 17 s (bands at 1 k-point) to 78 s (bands at 320 k-points) on 16 vCPUs (AMD EPYC), summing to 4.9 min.", "BoltzTraP2, band interpolation and Boltzmann transport (24 atoms, 14 bands, 382 irreducible k-points): 10 s on 4 vCPUs (AMD EPYC).", "Together these used 79 vCPU-minutes."]}}